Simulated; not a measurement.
{"formula": "Ga4SnO7", "space_group": "Pmn2_1", "property": "Seebeck coefficient against doping and temperature", "of": {"carriers": "holes"}, "method": {"name": "Boltzmann equation at a constant relaxation time, on HSE06's bands with spin–orbit coupling, as our own script fitted them to its levels and r²SCAN's", "program": "The DFT code and BoltzTraP2 26.3.1", "known_error": "In our only tests with gaps over 1 eV in r²SCAN, on three oxides and TiCoSb, whose gaps reach 2.2 eV, it fell short of all 14 measured coefficients, typically by a third. Our checks add no k-points between the lines that a note describes, so a value can occasionally be off by several times what they show, above all where many bands cross near an edge, as in a supercell."}, "notes": ["Each mass is that of one parabolic band with as many holes and the same conductivity or Seebeck coefficient.", "The values without an axis are for grains of all orientations side by side.", "While one sign of carrier conducts, the coefficient depends on how the relaxation time changes with energy, and not on its length. The second set of values has scattering in proportion to the density of states, which in doped crystals missed measurements by more, nearly always falling short, and sometimes had the wrong sign.", "Doping only moves the Fermi level in the static crystal's bands, which is crude at 10²¹ per cm³. Phonon drag and polarons are left out, and whether the crystal can be so doped or so heated isn't calculated.", "The remaining notes are on the crystal's structure and ground state.", "The gap in r²SCAN is typically 20 to 30% too narrow, by our tests."], "caution": "Some of these results are doubtful; see the notes after them.", "structure": {"cell": {"a": 12.953, "b": 5.329, "c": 5.065}, "sites": [["Ga", "4b", 0.1195, 0.1704, 0], ["Ga", "4b", 0.2441, 0.681, 0.0185], ["Sn", "2a", 0, 0.6689, 0.3467], ["O", "2a", 0, 0.329, 0.1061], ["O", "4b", 0.1188, 0.8344, 0.0965], ["O", "4b", 0.1425, 0.1784, 0.651], ["O", "4b", 0.2253, 0.3591, 0.1608]], "relaxed_in": "r²SCAN", "starting_structure": "a calculated one from the Alexandria database"}, "values": {"net_doping_per_cm3": [1e+18, 1e+19, 1e+20, 1e+21], "seebeck_coefficient_microvolt_per_K": {"300 K": [660, 463, 276, 135], "600 K": [766, 568, 371, 180], "900 K": [795, 596, 398, 199]}, "seebeck_coefficient_with_scattering_by_density_of_states_microvolt_per_K": {"300 K": [564, 367, 178, 63], "600 K": [696, 498, 304, 142], "900 K": [777, 579, 383, 205]}, "seebeck_coefficient_by_axis_microvolt_per_K": {"a": {"300 K": [614, 416, 223, 61], "600 K": [707, 509, 312, 128], "900 K": [760, 561, 364, 174]}, "b": {"300 K": [655, 458, 270, 128], "600 K": [760, 561, 364, 175], "900 K": [790, 592, 394, 195]}, "c": {"300 K": [719, 522, 335, 174], "600 K": [799, 600, 402, 201], "900 K": [810, 612, 413, 209]}}, "conductivity_over_relaxation_time_1e18_per_ohm_m_s": {"300 K": [0.009, 0.089, 0.86, 7.0], "600 K": [0.0066, 0.066, 0.65, 5.9], "900 K": [0.0054, 0.054, 0.54, 5.0]}, "conductivity_over_relaxation_time_by_axis_1e18_per_ohm_m_s": {"a": {"300 K": [0.0069, 0.068, 0.63, 3.2], "600 K": [0.0031, 0.031, 0.3, 2.1], "900 K": [0.0021, 0.021, 0.2, 1.7]}, "b": {"300 K": [0.013, 0.13, 1.3, 9.9], "600 K": [0.0092, 0.092, 0.91, 8.1], "900 K": [0.0074, 0.074, 0.73, 6.8]}, "c": {"300 K": [0.0067, 0.068, 0.68, 7.8], "600 K": [0.0074, 0.074, 0.74, 7.5], "900 K": [0.0068, 0.068, 0.67, 6.6]}}, "fermi_level_below_the_valence_band_top_eV": {"300 K": [-0.13, -0.07, 0.0, 0.08], "600 K": [-0.33, -0.21, -0.09, 0.04], "900 K": [-0.55, -0.37, -0.19, 0.0]}, "conductivity_mass_in_electron_masses": {"300 K": [3.1, 3.2, 3.3, 4.0], "600 K": [4.3, 4.3, 4.3, 4.8], "900 K": [5.2, 5.2, 5.3, 5.6]}, "seebeck_mass_in_electron_masses": {"300 K": [3.6, 3.7, 3.9, 5.3], "600 K": [4.1, 4.1, 4.1, 4.0], "900 K": [3.4, 3.4, 3.4, 3.2]}, "highest_power_factor_over_relaxation_time_1e10_W_per_m_K2_s": {"300 K": 13, "600 K": 19, "900 K": 20}, "doping_at_that_power_factor_per_cm3": {"300 K": 1e+21, "600 K": 1e+21, "900 K": 1e+21}, "seebeck_coefficient_at_that_power_factor_microvolt_per_K": {"300 K": 135, "600 K": 180, "900 K": 199}, "gap_of_these_bands_eV": 3.89}, "ground_state": {"method": "r²SCAN", "program": "dft", "energy_above_hull_meV_per_atom": 95, "magnetic_order": "none"}, "notes_on_the_results": {"notes": ["The bands are r²SCAN's, corrected by a fit to HSE06's own levels at 36 k-points. Near the edges the fit misses a point that is left out of it by about 2 meV, on average.", "The bands have a gap of 3.89 eV, against a gap of 3.12 eV in r²SCAN with spin–orbit coupling.", "The sums count the calculated bands' states within 1.2 eV of the band edges, with BoltzTraP2's limit on the Fermi function's argument (fd._FD_XMAX) set to 60. For the second set, our script finds the mean squared velocity at each energy in bins of 0.005 meV, on up to eight randomly shifted k-meshes.", "BoltzTraP2 interpolated the bands from 612 k-points that symmetry leaves distinct, and misses further points near the edges by about 1 meV. The crystal's lattice planes lie up to 13.0 Å apart, so each k-point near a band edge was put on a line of 16 across the zone, at right angles to those planes. As a check, the sums were repeated with lines of half as many, and with a Fourier series that is smoother from one line to the next, each time with other random shifts. That changes the given tables of Seebeck coefficients and conductivities by 2% or less, with a coefficient's size taken as at least 86 μV/K and at most 500.", "The highest power factor is sought among the dopings of 10¹⁷ to 10²¹ per cm³ that give the coefficient the carriers' own sign, and leave the Fermi level within 0.5 eV of the gap. At 300, 600 and 900 K it is still rising at one of those limits."]}, "run_times": {"this_property": ["r²SCAN+SOC single point with band energies, 7 runs (24 atoms, 36 k-points): from 20 s (bands at 4 k-points) to 96 s (bands at 69 k-points) on 16 vCPUs (AMD EPYC), summing to 5.5 min.", "Gaussian-process model of a hybrid's correction to the bands, 3 runs: 1 to 2 s each on 4 vCPUs (AMD EPYC), summing to 5 s.", "HSE06+SOC single point with band energies, 4 runs (24 atoms, 12 k-points, light settings): from 1.7 min (bands at 6 k-points) to 2.8 min (bands at 9 k-points) on 32 vCPUs (AMD EPYC), summing to 8.9 min.", "r²SCAN+SOC single point with band energies, 6 runs (24 atoms, 36 k-points, bands at 75 k-points): 1.9 to 4.8 min each on 16 vCPUs (Intel Xeon), summing to 19 min.", "BoltzTraP2, band interpolation and Boltzmann transport, 3 runs (24 atoms, 8 bands): from 11 s (334 irreducible k-points) to 19 s (612 irreducible k-points) on 4 vCPUs (AMD EPYC), summing to 41 s.", "Together these used 11 vCPU-hours."]}}